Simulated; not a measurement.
{"formula": "C12H20BPSi", "space_group": "P2_1", "property": "Bader charges", "method": {"name": "r²SCAN+rVV10, with Bader's analysis of the density", "program": "our DFT code", "known_error": "In our tests on over 100 crystals, our DFT code's and VASP's mean charges of an element differed by 0.01 e in the median, and by about 0.3 e at most, in perchlorates, where our DFT code's match a calculation with all the electrons."}, "notes": ["Sites are numbered by element in the order of the structure's list, and are given only where an element's atoms differ by 0.05 e or more.", "A Bader charge is not an oxidation state: in a salt it's usually smaller, and in an alloy it also counts how the atoms share the space.", "Our own script averages the atoms' charges, and gives any maximum of the density on a bond between two like atoms of a non-metal or metalloid to those atoms.", "The remaining notes are on the crystal's structure and ground state.", "In a crystal of molecules, the gap in r²SCAN+rVV10 was typically 35 to 45% narrower than by G₀W₀ in our tests."], "structure": {"cell": {"a": 6.239, "b": 7.395, "c": 13.679, "beta": 97.56}, "sites": [["Si", "2a", 0.2116, 0.0017, 0.2065], ["B", "2a", 0.1797, 0.968, 0.5658], ["C", "2a", 0.0584, 0.9464, 0.0023], ["C", "2a", 0.0692, 0.4566, 0.6502], ["C", "2a", 0.0696, 0.5189, 0.7584], ["C", "2a", 0.0741, 0.9528, 0.9019], ["C", "2a", 0.2259, 0.0124, 0.0715], ["C", "2a", 0.2582, 0.0231, 0.8684], ["C", "2a", 0.3029, 0.1961, 0.3837], ["C", "2a", 0.3235, 0.787, 0.268], ["C", "2a", 0.3573, 0.8106, 0.3815], ["C", "2a", 0.3704, 0.1847, 0.2787], ["C", "2a", 0.4094, 0.0841, 0.0364], ["C", "2a", 0.4265, 0.0884, 0.9361], ["P", "2a", 0.1909, 0.9865, 0.4271], ["H", "2a", 0.0578, 0.4018, 0.1503], ["H", "2a", 0.0243, 0.054, 0.5842], ["H", "2a", 0.0862, 0.3891, 0.9735], ["H", "2a", 0.1056, 0.3123, 0.6464], ["H", "2a", 0.1223, 0.6601, 0.766], ["H", "2a", 0.1582, 0.8076, 0.5798], ["H", "2a", 0.1869, 0.4391, 0.807], ["H", "2a", 0.1899, 0.5292, 0.6143], ["H", "2a", 0.1793, 0.2996, 0.3875], ["H", "2a", 0.2101, 0.676, 0.2474], ["H", "2a", 0.27, 0.0256, 0.7898], ["H", "2a", 0.3239, 0.6849, 0.4187], ["H", "2a", 0.3493, 0.0239, 0.6083], ["H", "2a", 0.3527, 0.3177, 0.2436], ["H", "2a", 0.441, 0.2336, 0.4373], ["H", "2a", 0.477, 0.7482, 0.2437], ["H", "2a", 0.4285, 0.6433, 0.0885], ["H", "2a", 0.4585, 0.6383, 0.9122], ["H", "2a", 0.4572, 0.6531, 0.7158], ["H", "2a", 0.5254, 0.8455, 0.4073]], "relaxed_in": "r²SCAN+rVV10", "starting_structure": "a measured one from the Crystallography Open Database"}, "values": {"mean_charges_e": {"Si": 2.9, "B": 1.72, "C": -0.42, "P": 1.59, "H": -0.06}, "charges_of_unlike_sites_e": {"C1": -0.05, "C2": -0.63, "C3": -0.72, "C4": -0.05, "C5": -0.73, "C6": -0.06, "C7": -0.64, "C8": -0.71, "C9": -0.63, "C10": -0.72, "C11": -0.05, "C12": -0.05, "H1": 0.04, "H2": -0.62, "H3": 0.05, "H4": 0.07, "H5": 0.02, "H6": -0.61, "H7": 0.02, "H8": 0.04, "H9": 0.07, "H10": 0.02, "H11": 0.06, "H12": 0.05, "H13": -0.61, "H14": 0.02, "H15": 0.05, "H16": 0.02, "H17": 0.05, "H18": 0.04, "H19": 0.02, "H20": 0.04}, "mean_basin_volumes_Å3": {"Si": 4.7, "B": 4.1, "C": 11.9, "P": 11.1, "H": 7.4}}, "ground_state": {"method": "r²SCAN+rVV10", "program": "our DFT code", "energy_above_hull_meV_per_atom": 135, "magnetic_order": "none"}, "notes_on_the_results": {"notes": ["The remaining notes are on the crystal's structure and ground state.", "Its volume ends 5% smaller than in the measured structure from which it began. The calculation leaves out thermal and zero-point expansion."]}, "run_times": {"this_property": ["Our DFT code, r²SCAN+rVV10 single point with Bader charges (70 atoms, 72 k-points): 52 s on 16 vCPUs (AMD EPYC)."]}}